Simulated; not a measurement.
{"formula": "ZnMn11O16", "space_group": "C222", "property": "Bader charges", "method": {"name": "r²SCAN+U (U = 1.7 eV on Mn), with Bader's analysis of the density", "program": "our DFT code", "known_error": "In our tests on over 100 crystals, our DFT code's and VASP's mean charges of an element differed by 0.01 e in the median, and by about 0.3 e at most, in perchlorates, where our DFT code's match a calculation with all the electrons."}, "notes": ["Sites are numbered by element in the order of the structure's list, and are given only where an element's atoms differ by 0.05 e or more.", "A Bader charge is not an oxidation state: in a salt it's usually smaller, and in an alloy it also counts how the atoms share the space.", "Our own script averages the atoms' charges, and gives any maximum of the density on a bond between two like atoms of a non-metal or metalloid to those atoms.", "The remaining notes are on the crystal's structure and ground state.", "In our tests on oxides, the gap in r²SCAN with a U missed measured ones by 0.5 eV on average, and was about as often too wide as too narrow.", "r²SCAN+U can choose the wrong magnetic order, or give one to a crystal that really has none."], "caution": "The crystal's structure or ground state is in some doubt; see the notes after the results.", "values": {"mean_charges_e": {"Zn": 1.34, "Mn": 1.73, "O": -1.27}, "charges_of_unlike_sites_e": {"Mn1": 1.52, "Mn2": 1.53, "Mn3": 1.81, "Mn4": 1.81}, "mean_basin_volumes_Å3": {"Zn": 10.9, "Mn": 9.1, "O": 12.7}}, "structure": {"cell": {"a": 8.116, "b": 9.427, "c": 8.193}, "sites": [["Zn", "2a", 0, 0, 0], ["Mn", "2c", 0.5, 0, 0.5], ["Mn", "4k", 0.25, 0.25, 0.7502], ["Mn", "8l", 0.1239, 0.1241, 0.3731], ["Mn", "8l", 0.1264, 0.3757, 0.1234], ["O", "8l", 0.1107, 0.3832, 0.8884], ["O", "8l", 0.1123, 0.117, 0.6097], ["O", "8l", 0.1355, 0.1291, 0.1356], ["O", "8l", 0.1393, 0.3669, 0.359]], "relaxed_in": "r²SCAN+U (U = 1.7 eV on Mn)", "starting_structure": "a calculated one from the Materials Project"}, "ground_state": {"method": "r²SCAN+U", "program": "our DFT code", "energy_above_hull_meV_per_atom": 0, "magnetic_order": "ferrimagnetic", "kind_of_order_is_decided_in_this_method": false}, "notes_on_the_results": {"notes": ["The remaining notes are on the crystal's structure and ground state.", "The magnetic order is undecided, since the lowest states are too close to rank with confidence.", "The gap depends on the order: in r²SCAN+U and on the same k-points, another state, with opposed spins and no net moment, has a gap that is 0.22 eV wider.", "In its magnetic order, a distortion shifts atoms by up to 0.02 Å, which is averaged out in the structure that is given."]}, "run_times": {"this_property": ["Our DFT code, r²SCAN+U single point with Bader charges (28 atoms, 128 k-points, spin-polarised): 2.1 min on 16 vCPUs (AMD EPYC)."]}}